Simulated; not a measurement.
{"formula": "Cd2Nb2O7", "space_group": "Ima2", "property": "orbital make-up of the electronic states", "method": {"name": "r²SCAN, with Löwdin's projections of the states", "program": "our DFT code", "known_error": "In our tests on 61 crystals, our DFT code and VASP agreed within 0.05 eV on a centre and 1 point on a share nine times in ten, but another choice of orbitals often changes a share by 10 to 60% of itself, and typically moves a centre by 0.1 eV, or by 0.3 for an early metal's d and 0.7 for a metal's p."}, "notes": ["Our DFT code projects the states on free atoms' orbitals, made orthogonal by Löwdin's method, and our own script averages over energy, so counts and shares are approximate.", "A shell's centre is the mean energy of the middle 80% of its filled states, over all its element's atoms, and its marks are the means around their 10% and 90% points. Its count includes its share of the bonds, so a formally empty shell has one too.", "What a shell has below the lowest energy that is counted, as in the 2s bands of N, O and F, is left out, so its count can be short.", "In our tests against measurement (in arXiv:1505.05245 and arXiv:2007.11150), r²SCAN put the d states of Zn and Cd 1.6 to 3.2 eV too high.", "Energies are from the valence-band top, and states are counted down to −12 eV, or −17 for Cd 4d. A shell may have gaps between its marks, so its centre is a mean and needn't be a level. Weight in a distant band can pull a mark far out, and the centre too.", "The shares of the highest filled and the lowest empty state are means over any states that are degenerate with them. Those within 0.3 eV can differ, since a flatter band nearby can outweigh that state.", "The remaining notes are on the crystal's structure and ground state.", "The gap in r²SCAN is typically 20 to 30% too narrow, by our tests."], "caution": "Some of these results are doubtful; see the notes after them.", "structure": {"cell": {"a": 7.332, "b": 10.405, "c": 7.381}, "sites": [["Cd", "4a", 0, 0, 0], ["Cd", "4b", 0.25, 0.2437, 0.2443], ["Nb", "4a", 0, 0, 0.4999], ["Nb", "4b", 0.25, 0.7437, 0.7538], ["O", "4b", 0.25, 0.0668, 0.4789], ["O", "4b", 0.25, 0.1256, 0.9878], ["O", "4b", 0.25, 0.6802, 0.4856], ["O", "8c", 0.0542, 0.6244, 0.7892], ["O", "8c", 0.0589, 0.6268, 0.1746]], "relaxed_in": "r²SCAN", "starting_structure": "a calculated one from the Materials Project"}, "values": {"filled_shells": {"Cd 4d": {"electrons_per_atom": 10.0, "centre_eV": -6.06, "lower_mark_eV": -6.3, "upper_mark_eV": -5.1}, "Nb 4d": {"electrons_per_atom": 2.5, "centre_eV": -3.73, "lower_mark_eV": -5.2, "upper_mark_eV": -1.5}, "O 2p": {"electrons_per_atom": 5.0, "centre_eV": -2.07, "lower_mark_eV": -4.7, "upper_mark_eV": -0.4}}, "shares_within_0.3_eV_of_the_valence_band_top_percent": {"O 2p": 83, "Cd 4d": 8, "Nb 4d": 2, "the rest": 7}, "shares_within_0.3_eV_of_the_conduction_band_bottom_percent": {"Nb 4d": 15, "O 2p": 6, "the rest": 79}, "shares_of_the_highest_filled_state_percent": {"O 2p": 84, "Cd 4d": 8, "Nb 4d": 2, "the rest": 6}, "shares_of_the_lowest_empty_state_percent": {"Nb 4d": 14, "O 2p": 2, "the rest": 84}}, "ground_state": {"method": "r²SCAN", "program": "our DFT code", "energy_above_hull_meV_per_atom": 11, "magnetic_order": "none"}, "notes_on_the_results": {"notes": ["The rest of the states lies in shells that aren't named, such as most elements' outer s, or in no orbital, as between the atoms. At the conduction-band bottom it is so large that the named shells are a poor description. Most metals' empty p shells aren't projected on, so their neighbours' counts and shares take in part of that weight."]}, "run_times": {"this_property": ["Our DFT code, r²SCAN single point with density of states (22 atoms, 5×5×5 k-mesh, 10×10×10 k-mesh for the density of states): 82 s on 16 vCPUs (AMD EPYC)."]}}